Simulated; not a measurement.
{"formula": "Sc3Zn2Ga", "space_group": "P4/mmm", "property": "magnetic ground state among collinear orders", "method": {"name": "r²SCAN", "program": "dft", "known_error": "On metals with no moment on V to Ni or in an f shell in our tests, it told rightly whether a magnet has a net moment or is an antiferromagnet in 4 of 7, gave moments to 7 of 18 that have no magnetic order, and made weak magnets' moments several times too large. Its competing phases and elements may have used any of our builds. Put on one zero, their energies agreed within 0.13 meV per atom in nine of ten, but about one magnetic run in fifty ended in another state."}, "caution": "Some of these results are doubtful; see the notes after them.", "values": {"magnetic_order": "none", "kind_of_order_is_decided_in_this_method": true, "net_moment_μB_per_formula_unit": 0.0}, "structure": {"cell": {"a": 3.33, "c": 10.011}, "sites": [["Sc", "1a", 0, 0, 0], ["Sc", "2g", 0, 0, 0.3315], ["Zn", "2h", 0.5, 0.5, 0.1631], ["Ga", "1d", 0.5, 0.5, 0.5]], "relaxed_in": "r²SCAN", "starting_structure": "a calculated one from the Alexandria database"}, "ground_state": {"method": "r²SCAN", "program": "dft", "energy_above_hull_meV_per_atom": 13}, "notes_on_the_results": {"notes": ["Another structure of this formula, one from Alexandria in space group P-3m1, lies 13 meV per atom below the crystal.", "No lower state came from starting with parallel or opposed spins."]}}